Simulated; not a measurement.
{"formula": "LuI3", "space_group": "R-3", "property": "effective masses", "method": {"name": "r²SCAN+rVV10 without spin–orbit coupling or phonons, as the bare bands' conductivity masses, averaged over each edge's carriers at 300 K", "program": "The DFT code and BoltzTraP2 26.3.1", "known_error": "In our tests against HSE06 with spin–orbit coupling, r²SCAN's mean masses were 8% off for the electrons of 12 semiconductors and 13% off for the holes of nine, which were mostly too light."}, "notes": ["A carrier's mass is the harmonic mean over directions.", "The distance to the next band is the least at one k-point, among the states within 0.1 eV of the edge.", "Spin–orbit coupling on its heavy atoms can change the masses markedly.", "Coordinates of k are in the reciprocal axes of the conventional cell.", "The remaining notes are on the crystal's structure and ground state.", "The gap of a halide in r²SCAN+rVV10 is typically 25 to 35% too narrow, by our tests.", "With spin–orbit coupling a gap in r²SCAN+rVV10 is usually too narrow, so it needn't be nearer the real one than the gap without."], "caution": "The crystal's structure or ground state is in some doubt; see the notes after the results.", "structure": {"cell": {"a": 7.357, "c": 20.705}, "sites": [["Lu", "6c", 0, 0, 0.1664], ["I", "18f", 0.0008, 0.3433, 0.4168]], "relaxed_in": "r²SCAN+rVV10", "starting_structure": "a calculated one from the Alexandria database"}, "values": {"electron_mass_mₑ": 1.3, "electron_masses_by_direction_mₑ": {"in the ab plane": 0.9, "along c": 42}, "electron_density_of_states_mass_mₑ": 6.7, "effective_density_of_conduction_states_at_300_K_per_cm3": 4.4e+20, "conduction_bottom_at": "near k = (0.5, −0.49, 0.12)", "distance_to_the_next_conduction_band_eV": 0.03, "hole_mass_mₑ": 1.1, "hole_masses_by_direction_mₑ": {"in the ab plane": 2.2, "along c": 0.57}, "hole_density_of_states_mass_mₑ": 1.9, "effective_density_of_valence_states_at_300_K_per_cm3": 6.4e+19, "valence_top_at": "Γ", "distance_to_the_next_valence_band_eV": 0.0}, "ground_state": {"method": "r²SCAN+rVV10", "program": "dft", "energy_above_hull_meV_per_atom": 0, "magnetic_order": "none"}, "notes_on_the_results": {"notes": ["The remaining notes are on the crystal's structure and ground state.", "Learned potentials relaxed some other structures of this formula and put them higher, and DFT didn't calculate them, so one may still be lower."]}, "run_times": {"this_property": ["r²SCAN+rVV10 single point with band energies, 3 runs (8 atoms, 3×3×3 k-mesh): from 8 s (bands at 1 k-point) to 26 s (bands at 48 k-points) on 4 vCPUs (Intel Xeon), summing to 60 s.", "r²SCAN+rVV10 single point with band energies, 4 runs (8 atoms, 3×3×3 k-mesh): from 15 s (bands at 267 k-points) to 26 s (bands at 320 k-points) on 16 vCPUs (Intel Xeon), summing to 87 s.", "BoltzTraP2, band interpolation and Boltzmann transport (8 atoms, 8 bands, 579 irreducible k-points): 35 s on 4 vCPUs (AMD EPYC).", "Together these used 30 vCPU-minutes."]}}